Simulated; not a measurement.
{"formula": "BaCa2CuF8", "space_group": "P-1", "property": "band gap and magnetic moments under pressure", "method": {"name": "r²SCAN, from cells of slightly less and more volume with the shape and atoms relaxed, at 0 K", "program": "dft", "known_error": "In our tests of r²SCAN on nine mostly stiff crystals without moments, the gap's dE/d ln V was on average 1.0 eV from the measured one and its dE/dP 7 meV per GPa, though a soft crystal's error per GPa can be many times that, and those tests say nothing of a magnet's slopes."}, "notes": ["The remaining notes are on the crystal's structure and ground state.", "r²SCAN can choose the wrong magnetic order, or give one to a crystal that really has none."], "caution": "Some of these results are doubtful; see the notes after them.", "values": {"gap_slope_with_pressure_meV_per_GPa": 1.5, "gap_slope_with_log_volume_eV": -0.09, "least_direct_gap_slope_with_log_volume_eV": -0.03, "log_moment_slope_with_log_volume": 0.01, "hydrostatic_bulk_modulus_GPa": 55.1}, "structure": {"cell": {"a": 4.295, "b": 5.476, "c": 7.674, "alpha": 89.59, "beta": 84.71, "gamma": 87.11}, "sites": [["Ba", "1a", 0, 0, 0], ["Ca", "2i", 0.4427, 0.4996, 0.2602], ["Cu", "1b", 0, 0, 0.5], ["F", "2i", 0.0619, 0.3654, 0.7635], ["F", "2i", 0.2031, 0.1282, 0.299], ["F", "2i", 0.3199, 0.7382, 0.5092], ["F", "2i", 0.4967, 0.7302, 0.9991]], "relaxed_in": "r²SCAN", "starting_structure": "a calculated one from the Alexandria database"}, "ground_state": {"method": "r²SCAN", "program": "dft", "energy_above_hull_meV_per_atom": 87, "band_gap_eV": 2.56, "magnetic_order": "antiferromagnetic"}, "notes_on_the_results": {"notes": ["With 2% less and more volume (steps of 0.02 in ln V), and the shape and atoms relaxed, in the same magnetic order, the pressure changes by +1.11 and −1.10 GPa, which is a bulk modulus of 55.1 GPa. Each 1% of volume changes a by 0.01%, b by 0.59% and c by 0.37%, and the angles too.", "The r²SCAN gap changes by 0 meV when squeezed and by −3 meV when stretched, so dE/d ln V is −0.09 eV and dE/dP is 1.5 meV per GPa. The two sides differ, so that slope is rough.", "The least direct gap changes by 0 meV when squeezed and by −1 meV when stretched, so its dE/d ln V is −0.03 eV and its dE/dP is 0.5 meV per GPa.", "The integral of the spin density's size, which is 0.09 μB per atom, changes by −0.02% when squeezed and by +0.03% when stretched, so d ln m/d ln V is 0.01.", "A slope of under 1 eV in the volume is within the method's error, so even its sign is unsure.", "The remaining notes are on the crystal's structure and ground state.", "Without a U, the gap in r²SCAN of a compound with moments on an open d shell can be several times too narrow."]}, "run_times": {"this_property": ["r²SCAN relaxation in a fixed cell, 11 runs (24 atoms, 112 k-points, spin-polarised): from 40 s (3 steps) to 62 s (4 steps) on 16 vCPUs (AMD EPYC), summing to 9.4 min.", "r²SCAN single point with band energies, 3 runs (24 atoms, 112 k-points, bands at 67 k-points, spin-polarised): 42 to 45 s each on 16 vCPUs (AMD EPYC), summing to 2.2 min.", "Together these used 3.1 vCPU-hours."]}}